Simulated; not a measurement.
{"formula": "Hg2ZnS3", "space_group": "Cmc2_1", "property": "refractive index and optical absorption", "method": {"name": "r²SCAN by independent particles, moved to HSE06's gap, without excitons, local fields, phonons or spin–orbit coupling", "program": "dft", "known_error": "In our tests on 54 crystals with direct gaps over 1.2 eV, it missed the refractive index measured below the gap by 3% on average, while Abbe numbers were about a quarter too high, and absorption near the edge was often only half the measured."}, "notes": ["If p, d or f levels of Hg form a band edge, spin–orbit coupling mixes them, which can shrink the spread between polarisations.", "The onsets share the error of HSE06's gap. In our tests on 150 semiconductors to which it gave 1 to 4 eV, HSE06 missed the measured gap by 0.3 eV on average, and was up to about 1 eV too narrow in ionic ones."], "caution": "The crystal's structure or ground state is in some doubt; see the notes after the results.", "structure": {"cell": {"a": 12.163, "b": 7.033, "c": 6.626}, "sites": [["Hg", "8b", 0.1621, 0.1709, 0], ["Zn", "4a", 0, 0.3397, 0.4985], ["S", "4a", 0, 0.3577, 0.8524], ["S", "8b", 0.1558, 0.1776, 0.3876]], "relaxed_in": "r²SCAN", "starting_structure": "a calculated one from the Alexandria database"}, "values": {"refractive_index_at_long_wavelengths": 2.63, "electronic_permittivity": 6.91, "refractive_index_at_589_nm": 2.76, "refractive_index_at_589_nm_by_polarisation": {"along a": 2.74, "along b": 2.76, "along c": 2.77}, "birefringence_at_long_wavelengths": 0.02, "birefringence_at_589_nm": 0.031, "abbe_number": null, "onset_of_direct_absorption_at_1_per_μm_eV": 1.3, "onset_above_band_gap_eV": 0.04, "onset_of_direct_absorption_at_10_per_μm_eV": 2.69, "direct_absorption_at_589_nm_per_μm": 7.1, "efficiency_of_an_ideal_solar_cell_0.5_μm_thick_by_direct_absorption_percent": 31.4}, "ground_state": {"method": "r²SCAN", "program": "dft", "energy_above_hull_meV_per_atom": 27, "magnetic_order": "none"}, "notes_on_the_results": {"notes": ["Every transition is moved up by 0.62 eV, which makes the least direct gap 1.26 eV, as in HSE06. That is also its band gap.", "The transition across r²SCAN's least direct gap, at Γ, is allowed: its Kane energy 2|p|²/m is 5.1 eV, as a mean over polarisations (7.6 along a, 7.7 along b and 0.00 along c). That is summed over the 2 transitions within about 0.03 eV of the lowest. Another strong transition lies only 0.13 eV higher, and isn't counted.", "Some polarisation reaches 1 per μm at 1.27 eV, and at 1.40 eV all of them do, a spread of 0.13 eV. By axis, it is first reached at 1.27 eV along a, 1.29 eV along b and 1.40 eV along c.", "Up to 8 eV, the mean ε₂, smoothed, has peaks of 7.0 at 4.7 eV and 9.0 at 7.5 eV.", "Light of 589 nm lies above the direct gap, so the index there is the real part of a complex one, which we haven't tested and which can change fast with the wavelength. The mean index doesn't rise from 656 nm to 486, where it is 2.78 and 2.76, so it has no Abbe number.", "Sunlight (AM1.5G) offers 37.2 mA/cm² above the band gap of 1.26 eV, of which a film 500 nm thick on a mirror, with no reflection at its front, absorbs 35.5. With only the radiative loss of a perfect absorber with that gap, a film's efficiency would be 31.4%.", "The remaining notes are on the crystal's structure and ground state.", "Without spin–orbit coupling, a narrow gap in r²SCAN of a compound of Sb, Te, Hg or Tl can be too wide as well as too narrow."]}, "run_times": {"this_property": ["HSE06 single point (12 atoms, 64 k-points): 67 s on 16 vCPUs (AMD EPYC).", "r²SCAN single point with independent-particle optics, 2 runs (12 atoms, 120 k-points): 24 s (1 k-point for the optics, 18 empty bands) and 8.3 min (53 empty bands) on 4 vCPUs (AMD EPYC).", "Together these used 53 vCPU-minutes."]}}